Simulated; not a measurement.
{"formula": "C9H22ClNO6", "space_group": "P-1", "property": "Bader charges", "method": {"name": "r²SCAN+rVV10, with Bader's analysis of the density", "program": "our DFT code", "known_error": "In our tests on over 100 crystals, our DFT code's and VASP's mean charges of an element differed by 0.01 e in the median, and by about 0.3 e at most, in perchlorates, where our DFT code's match a calculation with all the electrons."}, "notes": ["Sites are numbered by element in the order of the structure's list, and are given only where an element's atoms differ by 0.05 e or more.", "A Bader charge is not an oxidation state: in a salt it's usually smaller, and in an alloy it also counts how the atoms share the space.", "Our own script averages the atoms' charges, and gives any maximum of the density on a bond between two like atoms of a non-metal or metalloid to those atoms.", "The remaining notes are on the crystal's structure and ground state.", "In a crystal of molecules, the gap in r²SCAN+rVV10 was typically 35 to 45% narrower than by G₀W₀ in our tests."], "structure": {"cell": {"a": 6.833, "b": 8.126, "c": 10.988, "alpha": 91.97, "beta": 102.68, "gamma": 90.72}, "sites": [["C", "2i", 0.0392, 0.4973, 0.2413], ["C", "2i", 0.0791, 0.8605, 0.6271], ["C", "2i", 0.0983, 0.2128, 0.1472], ["C", "2i", 0.1069, 0.2466, 0.3819], ["C", "2i", 0.1143, 0.8092, 0.9278], ["C", "2i", 0.167, 0.6197, 0.3344], ["C", "2i", 0.1813, 0.4882, 0.7581], ["C", "2i", 0.2447, 0.2664, 0.0691], ["C", "2i", 0.3, 0.1539, 0.4308], ["H", "2i", 0.0553, 0.527, 0.1478], ["H", "2i", 0.0919, 0.8768, 0.5303], ["H", "2i", 0.1001, 0.3484, 0.4478], ["H", "2i", 0.117, 0.9215, 0.9864], ["H", "2i", 0.1131, 0.7435, 0.312], ["H", "2i", 0.1443, 0.0929, 0.184], ["H", "2i", 0.1538, 0.5971, 0.4296], ["H", "2i", 0.196, 0.0576, 0.7239], ["H", "2i", 0.2144, 0.798, 0.673], ["H", "2i", 0.219, 0.8311, 0.8678], ["H", "2i", 0.225, 0.367, 0.7952], ["H", "2i", 0.2161, 0.3907, 0.0359], ["H", "2i", 0.2272, 0.1824, -0.013], ["H", "2i", 0.2828, 0.3529, 0.2808], ["H", "2i", 0.2725, 0.5797, 0.8209], ["H", "2i", 0.3008, 0.7088, 0.0588], ["H", "2i", 0.2947, 0.1101, 0.5232], ["H", "2i", 0.3128, 0.0469, 0.3703], ["H", "2i", 0.3562, 0.5245, 0.6434], ["H", "2i", 0.4098, 0.6957, 0.2794], ["H", "2i", 0.4732, 0.152, 0.1619], ["H", "2i", 0.5064, 0.3127, 0.5186], ["O", "2i", 0.0604, 0.0158, 0.6871], ["O", "2i", 0.1732, 0.6737, 0.0046], ["O", "2i", 0.2152, 0.4976, 0.6349], ["O", "2i", 0.3748, 0.6077, 0.3309], ["O", "2i", 0.4432, 0.2668, 0.1423], ["O", "2i", 0.4707, 0.2575, 0.4359], ["N", "2i", 0.1293, 0.3275, 0.2625], ["Cl", "2i", 0.4991, 0.8893, 0.1876]], "relaxed_in": "r²SCAN+rVV10", "starting_structure": "a measured one from the Crystallography Open Database"}, "values": {"mean_charges_e": {"C": 0.42, "H": 0.23, "O": -1.17, "N": -1.03, "Cl": -0.74}, "charges_of_unlike_sites_e": {"C1": 0.25, "C2": 0.51, "C3": 0.25, "C4": 0.24, "C5": 0.53, "C6": 0.46, "C7": 0.49, "C8": 0.51, "C9": 0.51, "H1": 0.1, "H2": 0.04, "H3": 0.1, "H4": 0.02, "H5": 0.09, "H6": 0.09, "H7": 0.07, "H8": 0.6, "H9": 0.06, "H10": 0.04, "H11": 0.04, "H12": 0.07, "H13": 0.04, "H14": 0.48, "H15": 0.09, "H16": 0.59, "H17": 0.05, "H18": 0.06, "H19": 0.61, "H20": 0.61, "H21": 0.59, "H22": 0.62}, "mean_basin_volumes_Å3": {"C": 6.9, "H": 4.4, "O": 15.4, "N": 8.2, "Cl": 33.1}}, "ground_state": {"method": "r²SCAN+rVV10", "program": "our DFT code", "energy_above_hull_meV_per_atom": 185, "magnetic_order": "none"}, "run_times": {"this_property": ["Our DFT code, r²SCAN+rVV10 single point with Bader charges (78 atoms, 72 k-points): 37 s on 16 vCPUs (AMD EPYC)."]}}